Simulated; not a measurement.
{"formula": "C8H10Cd2N4O10S", "space_group": "P-1", "property": "band gap under pressure", "method": {"name": "r²SCAN+rVV10, from cells of slightly less and more volume with the shape and atoms relaxed, at 0 K", "program": "dft", "known_error": "In our tests of r²SCAN on nine mostly stiff crystals without moments, the gap's dE/d ln V was on average 1.0 eV from the measured one and its dE/dP 7 meV per GPa, though a soft crystal's error per GPa can be many times that."}, "notes": ["The remaining notes are on the crystal's structure and ground state.", "The gap in r²SCAN+rVV10 is typically 20 to 30% too narrow, by our tests."], "values": {"gap_slope_with_pressure_meV_per_GPa": null, "gap_slope_with_log_volume_eV": null, "least_direct_gap_slope_with_log_volume_eV": null, "hydrostatic_bulk_modulus_GPa": null}, "structure": {"cell": {"a": 6.296, "b": 7.497, "c": 17.023, "alpha": 86.6, "beta": 89.14, "gamma": 66.17}, "sites": [["Cd", "2i", 0.1579, -0.0282, 0.1913], ["Cd", "2i", 0.3118, 0.1079, 0.6773], ["C", "2i", 0.0857, 0.787, 0.4436], ["C", "2i", 0.1164, 0.2157, 0.0161], ["C", "2i", 0.1896, 0.2396, 0.4862], ["C", "2i", 0.1833, 0.6968, 0.5147], ["C", "2i", 0.1928, 0.8353, 0.3726], ["C", "2i", 0.3916, 0.9606, 0.8563], ["C", "2i", 0.435, 0.1388, 0.0813], ["C", "2i", 0.4461, 0.2512, 0.016], ["O", "2i", 0.0426, 0.458, 0.8347], ["O", "2i", 0.0636, 0.8906, 0.3109], ["O", "2i", 0.1026, 0.2536, 0.2552], ["O", "2i", 0.1059, 0.4362, 0.6936], ["O", "2i", 0.1989, 0.9509, 0.8617], ["O", "2i", 0.3041, 0.6621, 0.1468], ["O", "2i", 0.3103, 0.5787, 0.7726], ["O", "2i", 0.398, 0.8181, 0.3768], ["O", "2i", 0.4523, 0.0537, 0.8009], ["O", "2i", 0.5022, 0.7702, 0.6725], ["N", "2i", 0.0069, 0.6813, 0.5578], ["N", "2i", 0.1474, 0.1746, 0.5556], ["N", "2i", 0.2271, 0.1192, 0.0803], ["N", "2i", 0.2436, 0.2983, 0.9758], ["H", "2i", 0.0272, 0.605, 0.6115], ["H", "2i", 0.0505, 0.7728, 1.0039], ["H", "2i", 0.1904, 0.6041, 0.1569], ["H", "2i", 0.195, 0.3729, 0.9217], ["H", "2i", 0.3556, 0.2312, 0.4652], ["H", "2i", 0.3578, 0.6432, 0.5377], ["H", "2i", 0.3508, 0.2562, 0.3], ["H", "2i", 0.4481, 0.575, 0.1744], ["H", "2i", 0.4221, 0.7028, 0.0061], ["H", "2i", 0.4248, 0.7023, 0.7054], ["S", "2i", 0.0921, 0.5533, 0.7627]], "relaxed_in": "r²SCAN+rVV10", "starting_structure": "a measured one from the Crystallography Open Database"}, "ground_state": {"method": "r²SCAN+rVV10", "program": "dft", "energy_above_hull_meV_per_atom": 131, "band_gap_eV": 4.3, "magnetic_order": "none"}, "notes_on_the_results": {"notes": ["Under pressure the structure rearranges, with atoms moving by up to 0.12 Å, so the numbers that follow may be far off, and don't count as results. With 2% less and more volume (steps of 0.02 in ln V), and the shape and atoms relaxed, the pressure changes by +0.35 and −0.34 GPa, which is a bulk modulus of 17.2 GPa. Each 1% of volume changes a by 0.28%, b by 0.17% and c by 0.55%, and the angles too. The r²SCAN+rVV10 gap changes by −45 meV when squeezed and by +44 meV when stretched, so dE/d ln V is 2.22 eV and dE/dP is −129.4 meV per GPa. The least direct gap changes by −61 meV when squeezed and by +17 meV when stretched. Those make no single slope. The squeezed side alone gives a dE/d ln V of 3.05 eV and the stretched side 0.84, and neither counts as a result."]}, "run_times": {"this_property": ["r²SCAN+rVV10 relaxation in a fixed cell, 11 runs (70 atoms, 60 k-points): from 67 s (1 step) to 2.9 min (8 steps) on 16 vCPUs, summing to 21 min.", "r²SCAN+rVV10 single point with band energies, 3 runs (70 atoms): from 22 s to 51 s (both of those: 16 k-points, bands at 38 k-points) on 16 vCPUs, summing to 1.7 min.", "Together these used 5.9 vCPU-hours."]}}